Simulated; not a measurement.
{"formula": "SrZn6Ga2", "space_group": "P4/mmm", "property": "optical response and colour of a metal", "method": {"name": "r²SCAN", "program": "dft", "known_error": "In our tests on 21 metals, its reflectance near 633 nm missed the measured one by 4 percentage points in the median, but by 19 to 28 in copper, TiN and AuAl₂, and in an earlier test by 38 in VN."}, "notes": ["The spectrum is that of independent particles, without local fields or spin–orbit coupling. The free electrons' damping isn't calculated, but taken as 0.1 eV. The transitions between bands are smeared by 0.1 eV, and their lifetimes, which would smooth peaks and dips, are left out.", "A reflectance is a flat surface's at normal incidence, and the colour is that of its mirror reflection in daylight. They and ε are means over polarisations. The film is free-standing and has that mean ε, and the sunlight is AM1.5G. The sphere is far smaller than the wavelength, and a value for a range is a mean over photon energy. The dip is the lowest clear local minimum from 390 to 750 nm, and its place is only rough.", "The lowest plasmon is taken as the first energy at which ε₁ rises through zero with an ε₂ under 2, or under 5 if that zero is sharp. The strongest peak of energy loss can lie far higher. Over 8 eV ε₁ often grazes zero, so the plasmon can be many eV wide, and another zero could have counted. Its energy hasn't been tested against measurement."], "values": {"unscreened_plasma_energy_of_free_electrons_eV": 6.48, "least_unscreened_plasma_energy_over_polarisations_eV": 6.32, "polarisation_of_plasmon_and_onset": "none, as they are those of the mean ε", "lowest_plasmon_eV": 12.37, "interband_onset_eV": null, "reflectance_percent": {"450 nm": 71, "550 nm": 69, "633 nm": 63, "650 nm": 62}, "permittivity_at_633_nm": {"ε1": -1.9, "ε2": 35}, "dip_in_reflectance": {"wavelength_nm": 690, "reflectance_percent": 60}, "interband_ε2": {"0.5 eV": 32, "0.75 eV": 40, "1 eV": 36, "1.25 eV": 31, "1.5 eV": 29, "2 eV": 35, "3 eV": 16, "5 eV": 3.2}, "plasmonic_quality_−ε1/ε2_at_633_nm": 0.06, "colour_CIELAB": {"L*": 86, "a*": -2, "b*": -2, "C*": 3}, "sunlight_absorbed_by_an_opaque_piece_percent": 31, "daylight_through_a_10_nm_film_percent": 12, "width_of_hyperbolic_range_eV": 0.0, "absorption_of_a_small_sphere_in_water_um2_per_um3": {"400 to 700 nm": 8.9, "700 to 1350 nm": 4.4}, "mean_interband_ε2_from_800_to_2500_nm": 34}, "structure": {"cell": {"a": 4.224, "c": 8.78}, "sites": [["Sr", "1a", 0, 0, 0], ["Zn", "1b", 0, 0, 0.5], ["Zn", "1d", 0.5, 0.5, 0.5], ["Zn", "4i", 0, 0.5, 0.3091], ["Ga", "2h", 0.5, 0.5, 0.1486]], "relaxed_in": "r²SCAN", "starting_structure": "a calculated one from the Alexandria database"}, "ground_state": {"method": "r²SCAN", "program": "dft", "energy_above_hull_meV_per_atom": 94, "magnetic_order": "none"}, "notes_on_the_results": {"notes": ["The free electrons' plasma energy is 6.48 eV (6.3 across c and 6.8 along c). With the transitions between bands, the lowest plasmon lies at 12.37 eV, where the mean ε₁ rises through zero and ε₂, with the free electrons' part, is 0.59.", "Up to 8 eV, the mean ε₂ of the transitions between bands has local peaks of 41 at 0.8 eV and 35 at 2.1 eV. It is already over 1 at 0.3 eV, the lowest energy that is looked at, so no onset is given. A clear window, in which it stays under 1 just above the plasmon, is looked for only where the plasmon lies under 5 eV.", "At 633 nm, by axis, ε is 5.9 + 33i across c and −17 + 37i along c. Depending on the polarisation, it reflects 59% across c and 72% along c, a contrast of 13 points.", "The absorption of a small sphere of it in water has no strong, clear peak between 0.5 and 5 eV, but rises to 73 μm² per μm³ by 5 eV. The sphere's plasmon needs ε₁ near −3.5 and a small ε₂.", "From 1.68 eV to 2.11 eV, ε₁ is negative for one polarisation and positive for another. But to count as hyperbolic it has to be larger in size than ε₂ in both, and no such range is 0.05 eV wide. Within that stretch it comes nearest at 1.88 eV, where ε is 6.8 + 29i across c and −14 + 38i along c."]}, "run_times": {"this_property": ["r²SCAN single point with independent-particle optics (9 atoms, 384 k-points, 192-point k-mesh for the optics, 108 bands, k·p interpolation between the k-points): 2.2 min on 4 vCPUs (Intel Xeon)."]}}